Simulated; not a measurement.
{"formula": "VMoFe2", "space_group": "P4/mmm", "property": "magnetic ground state among collinear orders", "method": {"name": "r²SCAN", "program": "dft", "known_error": "On metals of V to Ni other than oxides and halides in our tests, it told rightly whether a magnet has a net moment or is an antiferromagnet in 82 of 96, made strong magnets' net moments 14% too large on average, and gave moments to 13 of 22 that have no magnetic order. Its competing phases and elements may have used any of our builds. Put on one zero, their energies agreed within 0.13 meV per atom in nine of ten, but about one magnetic run in fifty ended in another state."}, "notes": ["The moments are spins alone, and a site's is that within a sphere whose radius is about 0.4 of its atom's shortest bond.", "The polarisation is averaged over about 0.1 eV.", "Moments that are too large can reverse the polarisation's sign, as they do in iron.", "r²SCAN puts the magnetic metals Cr, Fe and Co too low in energy beside many of their compounds, so one that has been made can seem unstable, most of all where that element is among its competing phases.", "In our tests r²SCAN made most magnetic metals' net moments too large, a few by over half. A weak moment can be several times too large, and even a large one may not be real."], "caution": "Some of these results are doubtful; see the notes after them.", "values": {"magnetic_order": "ferrimagnetic", "kind_of_order_is_decided_in_this_method": true, "net_moment_μB_per_formula_unit": 3.29, "magnetisation_T": 0.72, "site_moments_μB": {"V": -1.3, "Mo": -0.09, "Fe": 2.59}, "spin_polarisation_at_fermi_level_percent": 21, "list_of_orders": [{"order": "the ground state's order (spins opposed in all of the Fe–V pairs at 2.53 Å, none of the Fe–Fe pairs at 2.83 Å, none at 2.97 Å and none at 3.16 Å)", "energy_meV_per_magnetic_atom": 0}, {"order": "spins opposed in all of the Fe–V pairs at 2.53 Å, none of the Fe–Fe pairs at 2.83 Å, none at 2.97 Å and all at 3.16 Å", "energy_meV_per_magnetic_atom": 62}, {"order": "spins opposed in all of the Fe–Fe pairs at 2.83 Å, none at 2.97 Å and none at 3.16 Å (no moment on V)", "energy_meV_per_magnetic_atom": 81}]}, "structure": {"cell": {"a": 2.97, "c": 5.996}, "sites": [["V", "1a", 0, 0, 0], ["Mo", "1b", 0, 0, 0.5], ["Fe", "2h", 0.5, 0.5, 0.236]], "relaxed_in": "r²SCAN", "starting_structure": "a calculated one from the Alexandria database"}, "ground_state": {"method": "r²SCAN", "program": "dft", "energy_above_hull_meV_per_atom": 186}, "notes_on_the_results": {"notes": ["By their coarse meshes of k-points, the list's energies can be several meV off.", "Spins are opposed in all of the Fe–V pairs at 2.53 Å and in none of the Fe–Fe pairs at 2.83 Å.", "This is the lowest state found from 20 collinear starts. The list's distances and energies, per V or Fe atom, are from rougher runs with fewer k-points, on the structure relaxed from parallel spins. Some spins of a parallel start turned over by themselves, so there is no relaxed parallel state to compare with. The list leaves out further states, from +91 up."]}}